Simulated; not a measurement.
{"formula": "BaO2", "space_group": "I4/mmm", "property": "the electronic and static permittivities, Born charges and optical vibrations at Γ", "method": {"name": "the dielectric response, starting from the crystal as relaxed in HSEsol", "program": "our DFT code", "run_in": "HSEsol", "as_run": ["Our DFT code calculated the response to a field and the vibrations at Γ by perturbation theory in HSEsol, for the relaxed crystal."], "by_quantity": ["birefringence: HSEsol, of the electrons alone, at long wavelengths; in size", "refractive index: HSEsol, of the electrons alone, at long wavelengths"], "in_general": "Perturbation theory gives the electronic permittivity and, except in most magnets, the Born charges. Where it can't take the ground state's functional, another stands in. Harmonic vibrations give the ions' part. Against measurements, r²SCAN's electronic permittivity was typically 5% off (HSE06's 2%), at worst 31% high or 66% low, and the top frequency 3%. Across 120 crystals, r²SCAN's static permittivity was typically 4% off below 20, and 21% above. Our DFT code gives the electrons' response and force constants. A repeat uses VASP. Our own scripts take slopes where runs give only forces or Berry phases, impose symmetry and sum rules, find the modes, and apply Gonze and Lee's formulas."}, "notes": ["Our DFT code calculated the response to a field and the vibrations at Γ by perturbation theory in HSEsol, for the relaxed crystal."], "values": {"electronic_permittivity": 3.31, "static_permittivity": 14.0, "refractive_index": 1.819, "birefringence": 0.074, "lowest_optical_vibration_at_Γ_in_cm⁻¹": 172, "highest_vibration_at_Γ_without_the_longitudinal_shift_in_cm⁻¹": 988, "highest_vibration_at_Γ_with_the_longitudinal_shift_in_cm⁻¹": 988}, "structure": {"cell": {"a": 3.763, "c": 6.739}, "sites": [["Ba", "2a", 0, 0, 0], ["O", "4e", 0, 0, 0.3928]], "relaxed_in": "HSEsol", "starting_structure": "a measured one from the Crystallography Open Database"}, "notes_on_the_results": {"notes": ["Electronic permittivity ε∞, with the ions held: 3.22 in the plane of a and b and 3.49 along c, with a mean of 3.31. Well below the gap and above the vibrations, the mean gives a refractive index of 1.819, and the birefringence is 0.074, with the higher index for a field along c.", "Born charges in e, as means over directions: Ba +2.87, O −1.43.", "Static permittivity, with the ions free and the cell held: 14.5 in the plane of a and b and 12.8 along c, with a mean of 14.0. Of the 10.6 that the ions add to the mean, 7.53 comes from the vibration at 172 cm⁻¹ (kinetic energy 81% O and 19% Ba) and 3.12 from that at 182 cm⁻¹ (81% O and 19% Ba). The polar vibrations' mean frequency, weighted by what each adds and taken over inverse squares, is 175 cm⁻¹.", "Optical vibrations at Γ, without the longitudinal shift, in cm⁻¹: 172* (×2), 182*, 197 (×2), 988. Those marked * are infrared-active. The lowest one's kinetic energy is 81% O and 19% Ba, and the highest one's 100% O. With the field that a long polar wave brings, the polar vibrations reach 366 cm⁻¹ at most, so the highest frequency is still the 988 of one that isn't polar."]}, "run_times": {"this_calculation": ["Our DFT code, HSEsol DFPT Γ-point phonons with their ground state (3 atoms, 7×7×7 k-mesh): 57 s on 16 vCPUs (AMD EPYC).", "Our DFT code, HSEsol single point (3 atoms, 5×5×5 k-mesh): 6 s on 16 vCPUs (AMD EPYC).", "Our DFT code, HSEsol DFPT permittivity and Born charges with their ground state (3 atoms, 5×5×5 k-mesh, 6×6×6 k-mesh for the field's response in a reduced basis, 4×4×4 k-mesh for the exact exchange in that response): 3.6 min on 16 vCPUs (AMD EPYC).", "Together these used 75 vCPU-minutes."]}}